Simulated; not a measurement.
{"formula": "CaZrGe2O7", "space_group": "C2", "property": "large polarons", "method": {"name": "r²SCAN, by Fröhlich's model and Feynman's solution of it, from the band masses, the Born charges and the vibrations at Γ", "program": "dft", "known_error": "In our tests on six simple semiconductors and halides, the electrons' coupling lay within 20% of the value that follows from measurements in five (listed by Devreese, arXiv:cond-mat/0004497) and was half of it in CuCl (whose measured phonon we took from memory), and holes, edges of d or f bands and compounds of Pb, Bi or Po weren't tested."}, "notes": ["Masses are in electron masses, at the polar phonons' energy from each band edge, and α is the Fröhlich coupling. The model leaves out short-range forces, which can trap a carrier whatever its α.", "The remaining notes are on the crystal's structure and ground state.", "The gap in r²SCAN is typically 20 to 30% too narrow, by our tests."], "values": {"electron_frohlich_coupling": 2.64, "electron_polaron_binding_meV": 155, "electron_polaron_mass_m_e": 0.91, "hole_frohlich_coupling": 6.61, "hole_polaron_binding_meV": null, "hole_polaron_mass_m_e": null, "mean_longitudinal_polar_phonon_meV": 56}, "structure": {"cell": {"a": 7.001, "b": 8.818, "c": 4.885, "beta": 101.56}, "sites": [["Ca", "2a", 0, 0, 0], ["Zr", "2a", 0, 0.6059, 0], ["Ge", "4c", 0.22, 0.283, 0.4196], ["O", "2b", 0, 0.2141, 0.5], ["O", "4c", 0.1106, 0.7922, 0.2686], ["O", "4c", 0.1903, 0.452, 0.2293], ["O", "4c", 0.2313, 0.6352, 0.7955]], "relaxed_in": "r²SCAN", "starting_structure": "a calculated one from the Open Quantum Materials Database"}, "ground_state": {"method": "r²SCAN", "program": "dft", "energy_above_hull_meV_per_atom": 5, "magnetic_order": "none"}, "notes_on_the_results": {"notes": ["ε∞ is 3.42 and ε₀ is 15.0, and 1/ε∞ − 1/ε₀, as a mean over directions, is 0.221. The longitudinal polar modes that screen most lie between 15 and 112 meV. One mean stands for them only roughly.", "Electrons, at Γ: the conductivity mass is 0.53, and α uses ⟨√m⟩² = 0.52. Summed over the polar modes, α is 2.64, and with a mean phonon of 57 meV the length √(ħ/2mω) is 11.4 Å. The polaron is bound by 155 meV, and its mass is 0.91.", "Holes, at Γ: the conductivity mass is 3.1, and α uses ⟨√m⟩² = 3.6. Summed over the polar modes, α is 6.61, and with a mean phonon of 59 meV the length √(ħ/2mω) is 4.3 Å. The polaron is bound by 444 meV, and its mass is 68. With the band's anisotropy, the coupling adds to the polaron's mass, to first order, as α = 10.00 would in a round band. By direction and band, the masses run from about 0.93 to 10 or more, so one mass stands for them only roughly. The polaron's binding and mass count as no value, since so strongly coupled a carrier may well trap itself and hop, which a large polaron's model doesn't describe.", "Each band within 0.12 eV of an edge is calculated out to 0.4 Å⁻¹ from it, and interpolated smoothly between the calculated directions. The conductivity mass is from the carriers' mean squared speed in those bands, by Boltzmann's weights. Their kT is set to two fifths of the phonons' energy, so that a parabolic band's current would be carried at that energy.", "For the coupling and the range of masses, a band is taken as a parabola in each direction, which understates α and the polaron's mass where it flattens further out. Where it doesn't reach the phonons' energy, the parabola is fitted where it comes nearest to that, and is rough. In the coupling, a split-off band counts by its Boltzmann factor at 300 K, or is left out if it's over 0.04 eV away and flat in some direction. A polaron's mass is the conductivity mass times the factor that Feynman's whole solution gives for the ellipsoid that best fits its band."]}, "run_times": {"this_property": ["r²SCAN DFPT Γ-point phonons, permittivity and Born charges with their ground state (11 atoms, 75 k-points, further k-points of its own for the field's response): 72 s on 4 vCPUs (Intel Xeon 6975P-C).", "r²SCAN single point with band energies, 3 runs (11 atoms, 75 k-points): from 10 s (bands at 10 k-points) to 24 s (bands at 105 k-points) on 4 vCPUs (AMD EPYC), summing to 45 s.", "Together these used 7.8 vCPU-minutes."]}}